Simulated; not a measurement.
{"formula": "Bi2O3", "space_group": "P6_3mc", "property": "spin–orbit splittings at the band edges", "method": {"name": "r²SCAN with spin–orbit coupling", "program": "dft", "known_error": "In our tests on 11 semiconductors with no atom heavier than tellurium, r²SCAN's split-off energies were typically 5% under the measured ones (in Carrier and Wei, arXiv:cond-mat/0403409), while its gaps are usually too narrow, and its spin splittings have had only one test against measurement (Sakano et al., arXiv:1205.3005)."}, "notes": ["The bands, and so the gap, were made self-consistent with spin–orbit coupling, with no atom moved.", "Coordinates of k are in the reciprocal axes of the conventional cell.", "The remaining notes are on the crystal's structure and ground state.", "A real form can lie above another if it is made at high pressure or temperature. DFT can also misrank two forms, as r²SCAN puts rutile above anatase, and hcp Co above bcc.", "The gap in r²SCAN is typically 20 to 30% too narrow, by our tests.", "With spin–orbit coupling a gap in r²SCAN is usually too narrow, so it needn't be nearer the real one than the gap without."], "values": {"r²SCAN_gap_without_the_coupling_eV": 1.97, "r²SCAN_gap_with_the_coupling_eV": 1.82, "valence_top_at": "near k = (0.48, 0.04, 0)", "conduction_bottom_at": "near k = (0.03, 0, 0)", "valence_spin_splitting_meV": 7, "valence_spin_splitting_coefficient_α_eV_Å": 0.11, "conduction_spin_splitting_meV": 29, "conduction_spin_splitting_coefficient_α_eV_Å": 0.49}, "measured": ["Measured on Bi2O3 (cubic): band gap 2.9 eV (300 K, approximate).", "Measured on Bi2O3 (α): band gap 2.85 eV (indirect).", "Measured on Bi2O3 (phase not stated): band gap 2.8 eV (300 K, direct)."], "structure": {"cell": {"a": 7.693, "c": 5.951}, "sites": [["Bi", "2b", "1/3", "2/3", 0], ["Bi", "6c", 0.1747, 0.8253, 0.5039], ["O", "6c", 0.1266, 0.8734, 0.1126], ["O", "6c", 0.4608, 0.5392, 0.7832]], "relaxed_in": "r²SCAN", "starting_structure": "a calculated one from the Materials Project"}, "ground_state": {"method": "r²SCAN", "program": "dft", "energy_above_hull_meV_per_atom": 52, "magnetic_order": "none"}, "notes_on_the_results": {"notes": ["Without the coupling, neither edge is a threefold level that lies clear of the other bands, so no split-off energy is given.", "Spins at the valence edge: the band's two branches lie 7.4 meV apart. The edge lies 0.034 Å⁻¹ from M, where time reversal makes them meet, and 2.0 meV higher than the band there. Near M they part by 2αk, with a linear coefficient α of 0.11 eV Å along [0 1 0] and next to nothing across it. The spins circle round the point at right angles to k, in Rashba's pattern. Their component along any one axis makes up at most 85% of their squared length, with each direction of k weighted by its splitting squared. The points that are equivalent to it, or nearly, have other axes, and over them all the share is 50%.", "Spins at the conduction edge: the band's two branches lie 29 meV apart. The edge lies 0.029 Å⁻¹ from Γ, where time reversal makes them meet, and 7.2 meV lower than the band there. Near Γ they part by 2αk, with a linear coefficient α of 0.49 eV Å across [0 0 1] and next to nothing along it. The spins circle round the point at right angles to k, in Rashba's pattern. Their component along any one axis makes up at most 50% of their squared length, with each direction of k weighted by its splitting squared.", "The remaining notes are on the crystal's structure and ground state.", "The crystal lies 52 meV per atom above another structure of this formula, a measured one (COD 1526458) in space group P2_1/c."]}, "run_times": {"this_property": ["r²SCAN+SOC single point with band energies (20 atoms, 36 k-points, with a search for the band edges): 3.8 min on 16 vCPUs (AMD EPYC)."]}}